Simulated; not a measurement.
{"formula": "RbLuMnTe3", "space_group": "Cmcm", "property": "electric field gradients and quadrupole couplings", "method": {"name": "r²SCAN+rVV10", "program": "dft", "known_error": "In our tests on 74 crystals, none a known magnet or with a U, 83 quadrupole couplings lay typically 10% from the measured ones, but small ones can be far off, and in four salts with nearly degenerate d orbitals Fe's Mössbauer splittings were mostly 1.6 to 3 times too large."}, "notes": ["The gradients are for atoms at rest. Vzz is the tensor's principal value of largest size. A coupling is the size of eQVzz/h, for the isotope's tabulated quadrupole moment Q (Stone, IAEA, INDC(NDS)-0833, 2021). A site's number counts its element's sites in the structure's order.", "Spin–orbit coupling is left out, which can move the gradients at and beside Lu and Te. In our tests it moved some heavy elements' by next to nothing, and Bi's in Bi₂Se₃ by over half.", "The gradients are those of the magnetic state, whose order, uneven filling of the orbitals or slight distortion can give a site a gradient or an asymmetry that the structure's symmetry forbids. Where it makes a site's atoms differ, the largest is given. An NQR line leaves out the hyperfine field of that order, which would split it.", "The remaining notes are on the crystal's structure and ground state.", "Without a U, the gap in r²SCAN+rVV10 of a compound with moments on an open d shell can be several times too narrow.", "With spin–orbit coupling a gap in r²SCAN+rVV10 is usually too narrow, so it needn't be nearer the real one than the gap without.", "r²SCAN+rVV10 can choose the wrong magnetic order, or give one to a crystal that really has none."], "caution": "Some of these results are doubtful; see the notes after them.", "structure": {"cell": {"a": 4.354, "b": 15.993, "c": 11.491}, "sites": [["Rb", "4c", 0, 0.2527, 0.25], ["Lu", "4a", 0, 0, 0], ["Mn", "4c", 0, 0.5387, 0.25], ["Te", "4c", 0, 0.9355, 0.25], ["Te", "8f", 0, 0.3727, 0.5521]], "relaxed_in": "r²SCAN+rVV10", "starting_structure": "a calculated one, made by putting other elements into a structure from the Materials Project or the Crystallography Open Database and relaxing it with the learned potential PET-OMat"}, "values": {"sites": {"Rb": {"Vzz_1e21_V_per_m2": 0.82, "asymmetry": 0.51, "isotope": "87Rb", "quadrupole_coupling_size_MHz": 2.64, "highest_NQR_line_MHz": 1.37}, "Lu": {"Vzz_1e21_V_per_m2": 7.33, "asymmetry": 0.06, "isotope": "175Lu", "quadrupole_coupling_size_MHz": 619, "highest_NQR_line_MHz": 133}, "Mn": {"Vzz_1e21_V_per_m2": -2.25, "asymmetry": 0.41, "Vzz_axis": "along c", "isotope": "55Mn", "quadrupole_coupling_size_MHz": 17.9, "highest_NQR_line_MHz": 5.22}, "Te1": {"Vzz_1e21_V_per_m2": -3.79, "asymmetry": 0.88}, "Te2": {"Vzz_1e21_V_per_m2": 6.83, "asymmetry": 0.5}}}, "ground_state": {"method": "r²SCAN+rVV10", "program": "dft", "energy_above_hull_meV_per_atom": 0, "magnetic_order": "antiferromagnetic"}, "notes_on_the_results": {"notes": ["By Löwdin's projections, Mn's d orbitals hold 5.42 electrons, and dxy + dx²−y² − (dxz + dyz)/2 − dz² is −0.02, with z along the axis of Vzz. These counts move charge from anions to cations, so they compare only between sites with like neighbours, and to about 0.03 electron. A positive imbalance makes Vzz more positive, but uneven p orbitals, which aren't counted, often outweigh it.", "Where the asymmetry is near 1, Vzz's sign and axis say little.", "The remaining notes are on the crystal's structure and ground state.", "The ground state's band edges weren't searched for again with spin–orbit coupling, so its gap with that may be too wide."]}, "run_times": {"this_property": ["r²SCAN+rVV10 single point with electric field gradients (24 atoms, 60 k-points, spin-polarised): 77 s on 16 vCPUs (Intel Xeon).", "r²SCAN+rVV10 single point (24 atoms, 60 k-points, spin-polarised): 82 s on 16 vCPUs (Intel Xeon).", "Together these used 42 vCPU-minutes."]}}